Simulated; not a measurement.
{"formula": "Na2PaSe3", "space_group": "C2/m", "property": "band gap", "method": {"name": "HSE06, without phonons or spin–orbit coupling", "program": "dft", "known_error": "We have no test on such magnets, and in our tests on four magnetic dioxides of actinides HSE06 missed the measured gap by 0.3 eV on average."}, "notes": ["Spin–orbit coupling, which is left out, splits a partly filled f shell, and may change this gap markedly.", "Coordinates of k are in the reciprocal axes of the conventional cell.", "The remaining notes are on the crystal's structure and ground state.", "Few compounds of Pa have been made, so a missing competing phase is likelier than usual.", "A partly filled 5f shell has several states in r²SCAN, and a calculation can end in one that is up to 0.1 eV per atom above the lowest, with another gap and another ranking of the magnetic orders.", "r²SCAN puts the filled 5f levels of protactinium too high and the empty ones too low, so the real gap may be much wider than r²SCAN's.", "r²SCAN+rVV10 can choose the wrong magnetic order, or give one to a crystal that really has none."], "caution": "The crystal's structure or ground state is in some doubt; see the notes after the results.", "structure": {"cell": {"a": 7.296, "b": 12.63, "c": 7.243, "beta": 109.69}, "sites": [["Na", "2a", 0, 0, 0], ["Na", "2d", 0, 0.5, 0.5], ["Na", "4g", 0, 0.339, 0], ["Pa", "4h", 0, 0.1673, 0.5], ["Se", "4i", 0.2297, 0, 0.7371], ["Se", "8j", 0.246, 0.1748, 0.264]], "relaxed_in": "r²SCAN+rVV10", "starting_structure": "a calculated one from the Open Quantum Materials Database"}, "values": {"band_gap_eV": 2.31, "gap_type": "direct", "valence_top_at": "zone-boundary point k = (0, 1, 0)", "conduction_bottom_at": "zone-boundary point k = (0, 1, 0)", "least_direct_gap_eV": 2.31, "band_gap_with_spin_orbit_eV": null}, "ground_state": {"method": "r²SCAN+rVV10", "program": "dft", "energy_above_hull_meV_per_atom": 0, "band_gap_eV": 0.88, "band_gap_with_spin_orbit_eV": 0.68, "magnetic_order": "antiferromagnetic"}, "notes_on_the_results": {"notes": ["HSE06 with spin–orbit coupling isn't set up here for magnets. The change that the coupling makes in r²SCAN+rVV10 would leave a gap of 2.11 eV, but what it does to this partly filled shell there needn't hold in HSE06.", "The remaining notes are on the crystal's structure and ground state.", "The ground state's moments on protactinium are the spins alone, without the orbital moments that spin–orbit coupling brings. The real moments on protactinium, and their order, may be quite different, or they may vanish."]}, "run_times": {"this_property": ["HSE06 single point with band energies, 2 runs (12 atoms, 3×3×3 k-mesh, bands at 6 k-points, spin-polarised): 9.1 to 11 min each on 16 vCPUs (Intel Xeon).", "PBEsol+U single point, 2 runs (12 atoms, 8 k-points, spin-polarised): 24 s to 3.4 min each on 4 vCPUs (Intel Xeon).", "PBEsol+U search for the lowest filling of the orbitals (12 atoms, 8 k-points, spin-polarised, light settings): 5.4 min on 4 vCPUs (Intel Xeon).", "Together these used 5.9 vCPU-hours."]}}